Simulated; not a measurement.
{"formula": "CsTlPbF6", "space_group": "P312", "property": "band gap", "method": {"name": "HSE06, without phonons or spin–orbit coupling, but for the values that name the coupling", "program": "dft"}, "notes": ["HSE06's band edges were sought on its k-mesh, at points where the ground state's bands lie at or near their edges, and where its own levels pointed to a narrower gap. So a place that symmetry doesn't fix is usually taken from those bands, and is only rough.", "The change that spin–orbit coupling makes to the gap is from HSE06 made self-consistent with it.", "Coordinates of k are in the reciprocal axes of the conventional cell."], "structure": {"cell": {"a": 6.358, "c": 6.037}, "sites": [["Cs", "1a", 0, 0, 0], ["Tl", "1d", "1/3", "2/3", 0.5], ["Pb", "1f", "2/3", "1/3", 0.5], ["F", "6l", 0.0302, 0.396, 0.3034]], "relaxed_in": "r²SCAN", "starting_structure": "a calculated one from the Alexandria database"}, "values": {"band_gap_eV": 4.66, "gap_type": "indirect, but nearly direct", "valence_top_at": "near k = (0.33, 0.33, 0.29)", "conduction_bottom_at": "near k = (0.67, −0.33, 0.21)", "least_direct_gap_eV": 4.68, "least_direct_gap_at": "near k = (0.67, −0.33, 0.21)", "band_gap_with_spin_orbit_eV": 4.57, "least_direct_gap_with_spin_orbit_eV": 4.58}, "ground_state": {"method": "r²SCAN", "program": "dft", "energy_above_hull_meV_per_atom": 64, "band_gap_eV": 3.64, "band_gap_with_spin_orbit_eV": 3.57, "magnetic_order": "none"}, "notes_on_the_results": {"on_the_method": {"known_error": "In our tests on ten ionic halides to which it gave 4 to 6 eV, HSE06 was 1.1 to 2.6 eV narrower than the measured band gap."}}, "run_times": {"this_property": ["HSE06 single point with band energies, 2 runs (9 atoms, 3×3×3 k-mesh): 10 s (bands at 5 k-points) and 20 s (bands at 2 k-points) on 16 vCPUs.", "HSE06+SOC single point with band energies (9 atoms, 3×3×3 k-mesh, bands at 2 k-points): 4.2 min on 16 vCPUs (Intel Xeon).", "Together these used 76 vCPU-minutes."]}}